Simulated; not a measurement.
{"formula": "Nb4InGaC2", "space_group": "P-6m2", "property": "relaxed structure and formation energy", "method": {"name": "r²SCAN", "program": "dft", "known_error": "On alloys and other crystals with few anions or none in our tests, it missed measured formation enthalpies by 0.05 eV per atom and volumes by 1.5% on average. Its competing phases and elements may have used any of our builds. Put on one zero, their energies agreed within 0.13 meV per atom in nine of ten, but about one magnetic run in fifty ended in another state."}, "notes": ["A learned potential took the relaxation's first steps, and DFT finished it. No distortion of lower symmetry was looked for, except any that an order of spins or orbitals brings, so the crystal may be unstable against one.", "The hull is built from a list of measured and predicted phases of these elements, in the same method. Most of those were relaxed by a learned potential and then loosely by DFT, which in a few left the potential's cell as it was.", "In our tests the cohesive energies of 22 transition metals missed by 0.4 eV per atom on average, and a compound carries its elements' errors in proportion.", "The states at the Fermi level are averaged over about 0.1 eV.", "A label such as Nb1 counts that element's sites, in the structure's order.", "Our list of phases has no other structure of this formula, so none was compared."], "structure": {"cell": {"a": 3.16, "c": 14.006}, "sites": [["Nb", "2g", 0, 0, 0.3456], ["Nb", "2h", "1/3", "2/3", 0.1735], ["In", "1a", 0, 0, 0], ["Ga", "1d", "1/3", "2/3", 0.5], ["C", "2i", "2/3", "1/3", 0.259]], "relaxed_in": "r²SCAN", "before_relaxation": {"source": "a calculated one from the Open Quantum Materials Database", "space_group": "P-6m2", "cell": {"a": 3.178, "c": 14.057}, "sites": [["Nb", "2g", 0, 0, 0.3453], ["Nb", "2h", "1/3", "2/3", 0.173], ["In", "1a", 0, 0, 0], ["Ga", "1d", "1/3", "2/3", 0.5], ["C", "2i", "2/3", "1/3", 0.2585]]}}, "values": {"formation_energy_eV_per_atom": -0.563, "energy_above_hull_meV_per_atom": 1, "cohesive_energy_eV_per_atom": 6.34, "band_gap_eV": 0.0, "states_at_fermi_level_per_eV_per_atom": 0.44, "unenhanced_sommerfeld_coefficient_mJ_per_K2_per_mol_of_atoms": 1.04, "density_g_per_cm3": 7.95, "volume_Å3_per_atom": 15.14, "magnetic_order": "none", "dimensions_of_bonding": 3, "is_polar": false, "nearest_neighbours_Å": {"Nb–C": 2.18, "Nb–Ga": 2.83, "Nb–In": 3.04}, "neighbours": {"Nb1": "3 C at 2.19 Å, 3 Ga at 2.83 Å and 9 Nb (3 at 3.02 and 6 at 3.16 Å)", "Nb2": "3 C at 2.18 Å, 9 Nb (3 at 3.02 and 6 at 3.16 Å) and 3 In at 3.04 Å", "In": "6 Nb at 3.04 Å and 6 In at 3.16 Å [anticuboctahedron]", "Ga": "6 Nb at 2.83 Å and 6 Ga at 3.16 Å [anticuboctahedron]", "C": "6 Nb (3 at 2.18 and 3 at 2.19 Å) [CNb₆ octahedron]"}, "lowest_mixture_of_other_formulas": [{"formula": "Nb2GaC", "space_group": "P6_3/mmc", "share_of_atoms": 0.5, "formation_energy_eV_per_atom": -0.604, "structure_is_from": "the Materials Project"}, {"formula": "Nb2InC", "space_group": "P6_3/mmc", "share_of_atoms": 0.5, "formation_energy_eV_per_atom": -0.525, "structure_is_from": "the Materials Project"}], "energy_above_that_mixture_meV_per_atom": 1}, "notes_on_the_results": {"notes": ["Through its 3 C, each Nb shares edges with 3 Nb, and corners with 9 Nb (Nb–C–Nb 92 to 180°). That count leaves out In and Ga.", "The formation energy is relative to bcc Nb, tetragonal In, α-Ga and graphite.", "The relaxed crystal is itself among the listed phases, one from OQMD.", "No lower state came from starting with parallel spins."]}, "run_times": {"relaxation_and_ground_state": ["The learned potential PET-MAD, first guess at the structure, which DFT may not use (8 atoms): 13 s on 4 vCPUs (AMD EPYC).", "r²SCAN single point, 5 runs (8 atoms): from 6 s (363 k-points, light settings) to 12 s (1,024 k-points) on 4 vCPUs (AMD EPYC), summing to 42 s.", "r²SCAN relaxation (8 atoms, 432 k-points, 4 steps): 11 s on 4 vCPUs (AMD EPYC).", "r²SCAN relaxation (8 atoms, 1,024 k-points, 4 steps): 13 s on 16 vCPUs (AMD EPYC).", "r²SCAN single point with band energies (8 atoms, 441 k-points, bands at 164 k-points): 16 s on 4 vCPUs (AMD EPYC).", "Together these used 8.9 vCPU-minutes."]}}